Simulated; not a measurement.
{"formula": "TaWMo2", "space_group": "Imm2", "property": "plasma frequency and Fermi velocity", "method": {"name": "r²SCAN", "program": "The DFT code and BoltzTraP2 26.3.1", "known_error": "In our tests on 28 metals, its plasma frequencies missed the measured ones by 13% in the median and were mostly too high, most of all in the magnets Fe and FeSn, at 1.7 and 2.6 times the measured."}, "notes": ["BoltzTraP2 interpolated the bands from 520 irreducible k-points. The sums over the Fermi surface are at 300 K, without spin–orbit coupling. The plasma frequency is Drude's, unscreened. All electrons are taken to have one mean free path λ, which isn't calculated. Correlations that make electrons heavier are left out."], "caution": "The crystal's structure or ground state is in some doubt; see the notes after the results.", "values": {"plasma_frequency_eV": 6.72, "rms_fermi_velocity_1e5_m_per_s": 8.46, "resistivity_times_mean_free_path_1e-16_ohm_m2": 9.86, "lowest_plasma_frequency_eV": 6.26, "highest_plasma_frequency_eV": 7.04, "resistivity_times_mean_free_path_along_best_axis_1e-16_ohm_m2": 9.12, "resistivity_times_mean_free_path_along_worst_axis_1e-16_ohm_m2": 11.3}, "structure": {"cell": {"a": 3.186, "b": 4.498, "c": 9.04}, "sites": [["Ta", "2a", 0, 0, 0], ["W", "2b", 0, 0.5, 0.2447], ["Mo", "2a", 0, 0, 0.4986], ["Mo", "2b", 0, 0.5, 0.7526]], "relaxed_in": "r²SCAN", "starting_structure": "a calculated one from the Alexandria database"}, "ground_state": {"method": "r²SCAN", "program": "dft", "energy_above_hull_meV_per_atom": 17, "magnetic_order": "none"}, "notes_on_the_results": {"notes": ["The plasma frequency is 7.04 eV along b, 6.84 along a and 6.26 along c, with a root mean square of 6.72. On their own k-mesh, these sums have 0.39 states per eV and atom at the Fermi level.", "The resistivity times λ is 9.12 × 10⁻¹⁶ Ω m² along b, 9.46 along a and 11.3 along c, with a harmonic mean of 9.86.", "The remaining notes are on the crystal's structure and ground state.", "Another structure of this formula, one from OQMD in space group Fm-3m, lies 14 meV per atom below the crystal."]}, "run_times": {"this_property": ["r²SCAN single point with band energies, 3 runs (4 atoms, 648 k-points): from 25 s (bands at 192 k-points) to 41 s (bands at 520 k-points) on 4 vCPUs (Intel Xeon), summing to 1.7 min.", "BoltzTraP2, band interpolation and Boltzmann transport, 2 runs (4 atoms): 9 s (5 bands, 192 irreducible k-points) and 9 s (6 bands, 520 irreducible k-points) on 4 vCPUs (AMD EPYC).", "Together these used 7.9 vCPU-minutes."]}}